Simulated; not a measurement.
{"title": "N in place of Si, by its depth in H-covered Si(001)-2×1, strained by −1.5% in its plane", "sort": "surface segregation", "process": "epitaxy on Si from the vapour, or its doping, pretreatment or contamination", "equation": "N (deep) + Si (shallow) → N (shallow) + Si (deep)", "surface": "H-covered Si(001)-2×1, strained by −1.5% in its plane: rows of dimers, eight to a cell. Each dangling bond bears H.", "series": [{"series": "surface segregation, as the dopant changes (crystal: Si; face: (001)-2×1; cover: H; strain: strained by −1.5% in its plane)", "what_changes": "the dopant", "here": "N"}, {"series": "surface segregation, as the strain changes (dopant: N; crystal: Si; face: (001)-2×1; cover: H)", "what_changes": "the strain", "here": "strained by −1.5% in its plane"}, {"series": "surface segregation, as the cover changes (dopant: N; crystal: Si; face: (001)-2×1; strain: strained by −1.5% in its plane)", "what_changes": "the cover", "here": "H"}], "method": {"slab": "The slab has 14 atomic layers, and was built, before its strain, at the bulk's r²SCAN+rVV10 lattice constants. Its lowest two layers are held, as is the underside's ending of H. The top's reconstruction and cover were chosen, and weren't tested against others. The dopant was relaxed from the lattice's sites, and from those with four neighbours in the lattice also with one bond stretched. No other form, such as an interstitial, was searched for. For this record DFT relaxed all but the 64 held atoms of the slab's 272 (Si₂₂₃NH₄₈), in a periodic cell of 15.14 by 15.14 Å at 90° (2.29 nm²) that is 32.5 Å high.", "dft": "Plane-wave PAW DFT in our DFT code, with a cutoff of 510 eV (around which the plane waves fade out), the single k-point (0.25, 0.25), Gaussian smearing of 0.02 eV and a dipole correction. Each gas is one molecule in a box, at the same cutoff. Structures were converged on r²SCAN+rVV10's own forces, to 0.03 eV/Å unless a doubt says otherwise, by our optimiser, in which a learned potential only chooses the next point. Each energy is then a single point with a search for lower electronic states, magnetic ones included. The values in HSE06-D3(BJ), rev-vdW-DF2, RPBE and ωB97M-V are such single points on r²SCAN+rVV10's structures, and not those methods' own minima or saddles. RPBE has no dispersion term, so can put a state that dispersion binds, as it does a large adsorbed molecule, far too high.", "search": "Each slab was relaxed by DFT from the built lattice, with no search for rebuilt forms, so a lower form may exist. DFT also began from forms that like cases had found.", "warnings": "The optimiser's points go through the program's interface for dynamics, which can warn of a trajectory's energy whenever the search jumps to an unrelated structure. A real change of electronic state at a given structure shows against its single point, and is then listed as a doubt."}, "known_errors": ["This sort of step missed our check against measurements. Against 6 measured segregation enthalpies on Si(001) and Ge(001), r²SCAN+rVV10 was off by 0.29 eV on average (53% of their mean size), and too low in 4. On the same structures the error was 0.30 eV (53%) in HSE06-D3(BJ), 0.26 eV (47%) in rev-vdW-DF2, 0.28 eV (51%) in RPBE. Of 9 differences over 0.3 eV between those cases, r²SCAN+rVV10 had the right sign in 8, and was off by 0.39 eV (72%) on average. The references are all one laboratory's, from growth that may not have reached equilibrium, and no compound was checked.", "On our structures, mostly of non-metals, VASP's single points repeated 133 of r²SCAN+rVV10's barriers to 0.008 eV on average (1% of their mean size), and 159 reaction energies to 0.012 eV (1%). A finer k-mesh moved such values by under 0.01 eV on average (under 1%), and by 0.17 eV at most.", "Segregation energies can depend more on the k-mesh than that average, where the dopant gives a carrier. A dopant can also give its carrier to the surface's own states, and its energy then needn't have levelled off by the deep reference's layer.", "Energies are electronic ones, extrapolated to no smearing, with no zero-point, thermal or entropy terms and no spin–orbit coupling. They hold for this slab and coverage, and the slab's size wasn't varied for this case."], "doubts": ["Some of these results are doubtful; see the notes after them."], "values": [{"quantity": "segregation energy to the top atomic layer", "definition": "The neutral slab's energy with the N atom there, less that with it in the ninth atomic layer, so it's negative where the shallower site is favoured. There is one N atom to 229 Å² of the face, so neither state is the dilute bulk's. In a covered site the N atom starts bonded to that site's H. A state whose carrier was spread out was also relaxed from the structure and moments of one in which it's trapped.", "eV": {"r²SCAN+rVV10": -0.98, "HSE06-D3(BJ)": -1.07, "rev-vdW-DF2": -0.85, "RPBE": -0.94}, "agreement": "The slab's 3 methods with dispersion agree on the sign, and span 0.22 eV, or 22% of r²SCAN+rVV10's value. RPBE, without dispersion, has the same sign as r²SCAN+rVV10."}, {"quantity": "segregation energy to the second atomic layer", "definition": "As for the value before, at this site.", "eV": {"r²SCAN+rVV10": -0.77, "HSE06-D3(BJ)": -0.83, "rev-vdW-DF2": -0.69, "RPBE": -0.69}, "agreement": "The slab's 3 methods with dispersion agree on the sign, and span 0.14 eV, or 18% of r²SCAN+rVV10's value. RPBE, without dispersion, has the same sign as r²SCAN+rVV10."}, {"quantity": "segregation energy to the third atomic layer (between the dimer rows)", "definition": "As for the value before, at this site.", "eV": {"r²SCAN+rVV10": 0.27, "HSE06-D3(BJ)": 0.29, "rev-vdW-DF2": 0.27, "RPBE": 0.24}, "agreement": "The slab's 3 methods with dispersion agree on the sign, and span 0.02 eV, or 7% of r²SCAN+rVV10's value. RPBE, without dispersion, has the same sign as r²SCAN+rVV10."}, {"quantity": "segregation energy to the third atomic layer (under a dimer row)", "definition": "As for the value before, at this site.", "eV": {"r²SCAN+rVV10": -0.59, "HSE06-D3(BJ)": -0.55, "rev-vdW-DF2": -0.46, "RPBE": -0.5}, "agreement": "The slab's 3 methods with dispersion agree on the sign, and span 0.13 eV, or 22% of r²SCAN+rVV10's value. RPBE, without dispersion, has the same sign as r²SCAN+rVV10."}, {"quantity": "segregation energy to the fourth atomic layer (between the dimer rows)", "definition": "As for the value before, at this site.", "eV": {"r²SCAN+rVV10": 0.17, "HSE06-D3(BJ)": 0.19, "rev-vdW-DF2": 0.17, "RPBE": 0.14}, "agreement": "The slab's 3 methods with dispersion agree on the sign, and span 0.02 eV, or 12% of r²SCAN+rVV10's value. RPBE, without dispersion, has the same sign as r²SCAN+rVV10."}, {"quantity": "segregation energy to the fourth atomic layer (under a dimer row)", "definition": "As for the value before, at this site.", "eV": {"r²SCAN+rVV10": -0.25, "HSE06-D3(BJ)": -0.22, "rev-vdW-DF2": -0.35, "RPBE": -0.3}, "agreement": "The slab's 3 methods with dispersion agree on the sign, and span 0.13 eV, or 52% of r²SCAN+rVV10's value. RPBE, without dispersion, has the same sign as r²SCAN+rVV10."}, {"quantity": "segregation energy to the sixth atomic layer", "definition": "As for the value before, at this site.", "eV": {"r²SCAN+rVV10": 0.02, "HSE06-D3(BJ)": 0.01, "rev-vdW-DF2": 0.02, "RPBE": 0.02}, "agreement": "The slab's 3 methods with dispersion agree on the sign, and span 0.01 eV."}, {"quantity": "segregation energy to the top atomic layer, with that site's H gone to the gas as ½ H₂", "definition": "The energy of the slab with a bare N atom in its top layer and of half a H₂ molecule, less that of the wholly covered slab with the N atom in the ninth atomic layer.", "eV": {"r²SCAN+rVV10": -1.4, "HSE06-D3(BJ)": -1.43, "rev-vdW-DF2": -1.38, "RPBE": -1.5}, "agreement": "The slab's 3 methods with dispersion agree on the sign, and span 0.05 eV, or 4% of r²SCAN+rVV10's value. RPBE, without dispersion, has the same sign as r²SCAN+rVV10."}], "states": {"about": "All of these are r²SCAN+rVV10's, unless a key names another method. An atom's number is its place in the cell, and a bonded neighbour is any atom within about 1.3 times the sum of the covalent radii, which at a saddle can be a mere contact. Bader's charges are left out where their basins were doubtful, and on a slab with covalent bonds between like atoms, where their signs can mislead. Löwdin's are on another scale, and are too positive by the electrons that their orbitals miss, as their mean shows. Atoms' moments are Hirshfeld's. A slab's gap and edges are those of the whole thin slab at its k-points, surface states and underside included, so they aren't the material's own. Those points omit Γ, so they can overstate even the slab's gap, and serve only to compare states. Where a molecule has no bound empty level, its LUMO is a state of its box. The dipole is the whole cell's, and is positive where its positive end is on top.", "each": [{"state": "N in the top atomic layer", "formula": "Si₂₂₃NH₄₈", "forms_relaxed_by_dft": 3, "bonded_neighbours_Å": {"N11": "H271 1.01, Si27 1.78, Si23 1.78"}, "loewdin_charges_e": {"N11": -0.88, "mean of all atoms": 0.04}, "moments_muB": {"cell": 1.0, "Si12": 0.62}, "gap_eV": {"r²SCAN+rVV10": 1.12, "HSE06-D3(BJ)": 1.52}, "band_edges_from_the_vacuum_eV": {"r²SCAN+rVV10": {"highest_filled": -4.91, "lowest_empty": -3.78}, "HSE06-D3(BJ)": {"highest_filled": -5.13, "lowest_empty": -3.61}}, "dipole_e_Å": 0.32, "positions_Å": "N11 7.68 7.57 24.21; Si23 7.66 5.96 23.45; Si27 7.66 9.18 23.45; H271 7.59 7.57 25.22"}, {"state": "N in the second atomic layer", "formula": "Si₂₂₃NH₄₈", "forms_relaxed_by_dft": 2, "bonded_neighbours_Å": {"N23": "Si11 1.80, Si7 1.80, Si39 1.80"}, "loewdin_charges_e": {"N23": -0.89, "mean of all atoms": 0.04}, "moments_muB": {"cell": 1.0, "Si38": 0.47}, "gap_eV": {"r²SCAN+rVV10": 0.86, "HSE06-D3(BJ)": 1.19}, "band_edges_from_the_vacuum_eV": {"r²SCAN+rVV10": {"highest_filled": -4.6, "lowest_empty": -3.74}, "HSE06-D3(BJ)": {"highest_filled": -4.76, "lowest_empty": -3.57}}, "dipole_e_Å": 0.27, "positions_Å": "Si7 8.38 4.16 24.43; Si11 8.38 7.19 24.43; N23 8.28 5.68 23.47; Si39 9.48 5.68 22.13"}, {"state": "N in the third atomic layer (between the dimer rows)", "formula": "Si₂₂₃NH₄₈", "forms_relaxed_by_dft": 2, "bonded_neighbours_Å": {"N38": "Si58 1.83, Si54 1.83, Si22 1.83"}, "loewdin_charges_e": {"N38": -0.86, "mean of all atoms": 0.04}, "moments_muB": {"cell": 1.0, "Si23": 0.53}, "gap_eV": {"r²SCAN+rVV10": 0.97, "HSE06-D3(BJ)": 1.37}, "band_edges_from_the_vacuum_eV": {"r²SCAN+rVV10": {"highest_filled": -4.99, "lowest_empty": -4.01}, "HSE06-D3(BJ)": {"highest_filled": -5.22, "lowest_empty": -3.84}}, "dipole_e_Å": 0.23, "positions_Å": "Si22 3.88 5.68 22.93; N38 5.26 5.68 21.73; Si54 5.57 4.09 20.87; Si58 5.57 7.26 20.87"}, {"state": "N in the third atomic layer (under a dimer row)", "formula": "Si₂₂₃NH₄₈", "forms_relaxed_by_dft": 2, "bonded_neighbours_Å": {"N39": "Si24 1.79, Si55 1.81, Si59 1.81"}, "loewdin_charges_e": {"N39": -0.89, "mean of all atoms": 0.04}, "moments_muB": {"cell": 1.0, "Si23": 0.58}, "gap_eV": {"r²SCAN+rVV10": 1.11, "HSE06-D3(BJ)": 1.47}, "band_edges_from_the_vacuum_eV": {"r²SCAN+rVV10": {"highest_filled": -4.89, "lowest_empty": -3.78}, "HSE06-D3(BJ)": {"highest_filled": -5.05, "lowest_empty": -3.58}}, "dipole_e_Å": 0.21, "positions_Å": "Si24 10.91 5.68 22.94; N39 9.77 5.68 21.55; Si55 9.53 4.10 20.70; Si59 9.53 7.26 20.70"}, {"state": "N in the fourth atomic layer (between the dimer rows)", "formula": "Si₂₂₃NH₄₈", "forms_relaxed_by_dft": 2, "bonded_neighbours_Å": {"N58": "Si74 1.83, Si75 1.83, Si42 1.84"}, "loewdin_charges_e": {"N58": -0.87, "mean of all atoms": 0.04}, "moments_muB": {"cell": 1.0, "Si38": 0.5}, "gap_eV": {"r²SCAN+rVV10": 0.96, "HSE06-D3(BJ)": 1.31}, "band_edges_from_the_vacuum_eV": {"r²SCAN+rVV10": {"highest_filled": -4.88, "lowest_empty": -3.92}, "HSE06-D3(BJ)": {"highest_filled": -5.05, "lowest_empty": -3.74}}, "dipole_e_Å": 0.23, "positions_Å": "Si42 5.68 9.17 21.76; N58 5.68 7.97 20.37; Si74 4.13 7.67 19.43; Si75 7.23 7.67 19.43"}, {"state": "N in the fourth atomic layer (under a dimer row)", "formula": "Si₂₂₃NH₄₈", "forms_relaxed_by_dft": 3, "bonded_neighbours_Å": {"N59": "Si43 1.96, Si39 1.96, Si76 1.99, Si75 1.99"}, "loewdin_charges_e": {"N59": -0.79, "mean of all atoms": 0.04}, "moments_muB": {"cell": 1.0}, "gap_eV": {"r²SCAN+rVV10": 0.23, "HSE06-D3(BJ)": 0.43}, "band_edges_from_the_vacuum_eV": {"r²SCAN+rVV10": {"highest_filled": -4.05, "lowest_empty": -3.83}, "HSE06-D3(BJ)": {"highest_filled": -4.03, "lowest_empty": -3.61}}, "dipole_e_Å": 0.28, "positions_Å": "Si39 9.47 5.95 21.69; Si43 9.46 9.19 21.69; N59 9.47 7.57 20.59; Si75 7.79 7.57 19.50; Si76 11.14 7.57 19.50"}, {"state": "N in the sixth atomic layer", "formula": "Si₂₂₃NH₄₈", "forms_relaxed_by_dft": 2, "bonded_neighbours_Å": {"N87": "Si102 1.83, Si103 1.84, Si71 1.84"}, "loewdin_charges_e": {"N87": -0.86, "mean of all atoms": 0.04}, "moments_muB": {"cell": 1.0, "Si75": 0.45}, "gap_eV": {"r²SCAN+rVV10": 0.84, "HSE06-D3(BJ)": 1.17}, "band_edges_from_the_vacuum_eV": {"r²SCAN+rVV10": {"highest_filled": -4.78, "lowest_empty": -3.94}, "HSE06-D3(BJ)": {"highest_filled": -4.93, "lowest_empty": -3.76}}, "dipole_e_Å": 0.23, "positions_Å": "Si71 7.55 4.06 18.97; N87 7.57 5.28 17.60; Si102 6.01 5.58 16.70; Si103 9.15 5.58 16.72"}, {"state": "N in the ninth atomic layer", "formula": "Si₂₂₃NH₄₈", "forms_relaxed_by_dft": 2, "bonded_neighbours_Å": {"N139": "Si155 1.83, Si151 1.83, Si122 1.84"}, "loewdin_charges_e": {"N139": -0.86, "mean of all atoms": 0.04}, "moments_muB": {"cell": 1.0, "Si123": 0.45}, "gap_eV": {"r²SCAN+rVV10": 0.81, "HSE06-D3(BJ)": 1.13}, "band_edges_from_the_vacuum_eV": {"r²SCAN+rVV10": {"highest_filled": -4.76, "lowest_empty": -3.95}, "HSE06-D3(BJ)": {"highest_filled": -4.9, "lowest_empty": -3.77}}, "dipole_e_Å": 0.23, "positions_Å": "Si122 5.96 7.57 14.83; N139 7.19 7.57 13.47; Si151 7.48 5.99 12.58; Si155 7.48 9.15 12.58"}, {"state": "N in the top atomic layer, without that site's H", "formula": "Si₂₂₃NH₄₇", "forms_relaxed_by_dft": 1, "bonded_neighbours_Å": {"N11": "Si23 1.80, Si27 1.80, Si12 1.82"}, "loewdin_charges_e": {"N11": -0.9, "mean of all atoms": 0.04}, "gap_eV": {"r²SCAN+rVV10": 1.27, "HSE06-D3(BJ)": 1.7}, "band_edges_from_the_vacuum_eV": {"r²SCAN+rVV10": {"highest_filled": -4.99, "lowest_empty": -3.72}, "HSE06-D3(BJ)": {"highest_filled": -5.22, "lowest_empty": -3.52}}, "dipole_e_Å": 0.23, "positions_Å": "N11 8.35 7.57 24.03; Si12 10.11 7.57 24.45; Si23 7.79 5.97 23.41; Si27 7.79 9.17 23.41"}, {"state": "H₂ in the gas", "formula": "H₂", "bonded_neighbours_Å": {"H1": "H2 0.74"}, "loewdin_charges_e": {"H1": 0.04, "mean of all atoms": 0.04}, "homo_lumo_gap_eV": {"r²SCAN+rVV10": 10.91, "HSE06-D3(BJ)": 11.48}}]}, "notes_on_the_results": {"doubts": ["The slab is bonded otherwise in the state “N in the top atomic layer” than in “N in the ninth atomic layer” (Si123–Si139 formed, and N11–Si12 parted), so the energy between them includes that rebuilding.", "The slab is bonded otherwise in the state “N in the second atomic layer” than in “N in the ninth atomic layer” (Si123–Si139 formed, and N23–Si38 parted), so the energy between them includes that rebuilding.", "The slab is bonded otherwise in the state “N in the third atomic layer (between the dimer rows)” than in “N in the ninth atomic layer” (Si123–Si139 formed, and Si23–N38 parted), so the energy between them includes that rebuilding.", "The slab is bonded otherwise in the state “N in the third atomic layer (under a dimer row)” than in “N in the ninth atomic layer” (Si123–Si139 formed, and Si23–N39 parted), so the energy between them includes that rebuilding.", "The slab is bonded otherwise in the state “N in the fourth atomic layer (between the dimer rows)” than in “N in the ninth atomic layer” (Si123–Si139 formed, and Si38–N58 parted), so the energy between them includes that rebuilding.", "The slab is bonded otherwise in the state “N in the fourth atomic layer (under a dimer row)” than in “N in the ninth atomic layer” (Si123–Si139 formed), so the energy between them includes that rebuilding.", "The slab is bonded otherwise in the state “N in the sixth atomic layer” than in “N in the ninth atomic layer” (Si123–Si139 formed, and Si75–N87 parted), so the energy between them includes that rebuilding.", "In the state “N in the second atomic layer”, N23–Si38 has opened to 2.98 Å, so the dopant doesn't have all of that site's bonds."]}, "run_times": ["a run of our DFT code that needed more memory, 18 runs (272 atoms): 402 to 3,343 s each on 16 vCPUs (AMD EPYC, AMD EPYC 9755, Intel Xeon).", "r²SCAN+rVV10 relaxation in our DFT code, with the learned potential PET-MAD choosing the steps, 18 runs (272 atoms): 498 to 2,415 s each on 32 vCPUs (AMD EPYC, AMD EPYC 9755, Intel Xeon).", "r²SCAN+rVV10 single point in our DFT code, with a search for lower electronic states, 19 runs (271 to 272 atoms): 219 to 1,592 s each on 16 vCPUs (AMD EPYC, AMD EPYC 9755, Intel Xeon).", "r²SCAN+rVV10 relaxation in our DFT code, with the learned potential PET-MAD choosing the steps (271 atoms): 284 s on 16 vCPUs (Intel Xeon).", "r²SCAN+rVV10 relaxation of a molecule in our DFT code, with the learned potential PET-MAD choosing the steps (2 atoms): 15 s on 8 vCPUs (AMD EPYC).", "r²SCAN+rVV10 single point of a molecule in our DFT code, with a search for lower electronic states (2 atoms): 18 s on 8 vCPUs (AMD EPYC).", "rev-vdW-DF2 single point in our DFT code, with a search for lower electronic states, 9 runs (271 to 272 atoms): 231 to 982 s each on 16 vCPUs (AMD EPYC, AMD EPYC 9755, Intel Xeon).", "RPBE single point in our DFT code, with a search for lower electronic states, 9 runs (271 to 272 atoms): 170 to 731 s each on 16 vCPUs (AMD EPYC, AMD EPYC 9755, Intel Xeon).", "HSE06-D3(BJ) single point in our DFT code, with a search for lower electronic states, 9 runs (271 to 272 atoms): 32 to 37 s each on one H100.", "ωB97M-V single point in our DFT code, with a search for lower electronic states (271 atoms): 149 s on one H100.", "rev-vdW-DF2 single point of a molecule in our DFT code, with a search for lower electronic states (2 atoms): 9 s on 8 vCPUs (AMD EPYC).", "RPBE single point of a molecule in our DFT code, with a search for lower electronic states (2 atoms): 6 s on 8 vCPUs (AMD EPYC).", "HSE06-D3(BJ) single point of a molecule in our DFT code, with a search for lower electronic states (2 atoms): 9 s on 8 vCPUs (AMD EPYC).", "ωB97M-V single point of a molecule in our DFT code, with a search for lower electronic states (2 atoms): 22 s on 8 vCPUs (AMD EPYC)."]}